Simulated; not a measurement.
{"formula": "Sc2PtAlS", "space_group": "P4/nmm", "property": "relaxed structure and formation energy", "method": {"name": "r²SCAN", "program": "dft", "known_error": "On compounds other than oxides and halides in our tests, it missed measured formation enthalpies by 0.06 eV per atom and volumes by 1.6% on average. Its competing phases and elements may have used any of our builds. Put on one zero, their energies agreed within 0.13 meV per atom in nine of ten, but about one magnetic run in fifty ended in another state."}, "notes": ["A learned potential took the relaxation's first steps, and DFT finished it. No distortion of lower symmetry was looked for, except any that an order of spins or orbitals brings, so the crystal may be unstable against one.", "The values with spin–orbit coupling rest on a further run, with no atom moved. All the others leave it out.", "The hull is built from a list of measured and predicted phases of these elements, in the same method. Most of those were relaxed by a learned potential and then loosely by DFT, which in a few left the potential's cell as it was.", "In our tests the cohesive energies of 22 transition metals missed by 0.4 eV per atom on average, and a compound carries its elements' errors in proportion.", "The states at the Fermi level are averaged over about 0.1 eV.", "A label such as Sc1 counts that element's sites, in the structure's order.", "Our list of phases has no other structure of this formula, so none was compared."], "structure": {"origin_choice": 2, "cell": {"a": 3.807, "c": 12.386}, "sites": [["Sc", "2c", 0.25, 0.25, 0.1995], ["Sc", "2c", 0.25, 0.25, 0.6169], ["Pt", "2c", 0.25, 0.25, 0.8527], ["Al", "2a", 0.75, 0.25, 0], ["S", "2c", 0.25, 0.25, 0.4054]], "relaxed_in": "r²SCAN", "before_relaxation": {"source": "a calculated one from the Alexandria database", "space_group": "P4/nmm", "origin_choice": 2, "cell": {"a": 3.827, "c": 12.397}, "sites": [["Sc", "2c", 0.25, 0.25, 0.2009], ["Sc", "2c", 0.25, 0.25, 0.6156], ["Pt", "2c", 0.25, 0.25, 0.8544], ["Al", "2a", 0.75, 0.25, 0], ["S", "2c", 0.25, 0.25, 0.4057]]}}, "values": {"formation_energy_eV_per_atom": -1.496, "energy_above_hull_meV_per_atom": 93, "cohesive_energy_eV_per_atom": 5.55, "band_gap_eV": 0.0, "states_at_fermi_level_per_eV_per_atom": 0.54, "unenhanced_sommerfeld_coefficient_mJ_per_K2_per_mol_of_atoms": 1.26, "density_g_per_cm3": 6.36, "volume_Å3_per_atom": 17.95, "magnetic_order": "none", "formation_energy_with_spin_orbit_eV_per_atom": -1.493, "band_gap_with_spin_orbit_eV": 0.0, "states_at_fermi_level_with_spin_orbit_per_eV_per_atom": 0.54, "dimensions_of_bonding": 3, "is_polar": false, "nearest_neighbours_Å": {"Sc–S": 2.55, "Pt–Al": 2.64}, "neighbours": {"Sc1": "1 S at 2.55 Å, 4 Pt at 2.77 Å, 4 Al at 3.12 Å and 4 Sc at 3.52 Å", "Sc2": "5 S (1 at 2.62 and 4 at 2.71 Å), 1 Pt at 2.92 Å and 4 Sc at 3.52 Å", "Pt": "4 Al at 2.64 Å and 5 Sc (4 at 2.77 and 1 at 2.92 Å)", "Al": "4 Pt at 2.64 Å, 4 Al at 2.69 Å and 4 Sc at 3.12 Å [cuboctahedron]", "S": "6 Sc (1 at 2.55, 1 at 2.62 and 4 at 2.71 Å) [SSc₆ octahedron, angles 84 to 96°]"}, "shortest_distances_of_other_pairs_Å": {"Pt–Pt": 3.81}, "lowest_mixture_of_other_formulas": [{"formula": "ScPtAl", "space_group": "Pnma", "share_of_atoms": 0.6, "formation_energy_eV_per_atom": -1.232, "structure_is_by_analogy": true}, {"formula": "ScS", "space_group": "P6_3/mmc", "share_of_atoms": 0.4, "formation_energy_eV_per_atom": -2.123, "structure_is_by_analogy": true}], "energy_above_that_mixture_meV_per_atom": 93}, "notes_on_the_results": {"notes": ["Through its 1 S, Sc1 shares corners with 5 Sc (Sc–S–Sc 84 to 180°). Through its 5 S, Sc2 shares edges with 8 Sc, and corners with 9 Sc (Sc–S–Sc 84 to 180°). That count leaves out Pt and Al.", "The formation energy is relative to hcp Sc (ferromagnetic in r²SCAN, unlike the real metal; the moments lower that metal by about 40 meV per Sc atom), fcc Pt, fcc Al and orthorhombic S₈.", "No lower state came from starting with parallel or opposed spins."]}, "run_times": {"relaxation_and_ground_state": ["The learned potential PET-MAD, first guess at the structure, which DFT may not use (10 atoms): 14 s on 4 vCPUs (Intel Xeon).", "r²SCAN single point, 12 runs (10 atoms): from 7 s (196 k-points, light settings) to 18 s (243 k-points, spin-polarised, light settings) on 4 vCPUs, summing to 2.4 min.", "r²SCAN single point, 3 runs (20 atoms, spin-polarised, light settings): from 8 s (98 k-points) to 21 s (100 k-points) on 16 vCPUs, summing to 46 s.", "r²SCAN relaxation (10 atoms, 196 k-points, 6 steps): 19 s on 4 vCPUs (AMD EPYC).", "r²SCAN single point with band energies (10 atoms, 256 k-points, bands at 126 k-points): 6 s on 16 vCPUs (Intel Xeon).", "r²SCAN single point with density of states (10 atoms, 128 k-points, 1,024-point k-mesh for the density of states): 17 s on 4 vCPUs (Intel Xeon).", "r²SCAN+SOC single point with density of states (10 atoms, 128 k-points, 1,024-point k-mesh for the density of states): 16 s on 16 vCPUs (AMD EPYC).", "Together these used 31 vCPU-minutes."]}}